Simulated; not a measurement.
{"formula": "CsPbI3", "space_group": "Pnma", "property": "the gap and the moments in HISS, a hybrid with two range separations", "method": {"name": "a middle-range hybrid, starting from the crystal as relaxed in r²SCAN+rVV10", "program": "dft", "run_in": "HISS", "in_general": "HISS has exact exchange only at middle range (Lucero et al., 2012). Spin–orbit coupling and zero-point motion are left out. Allowing for those, in our tests it usually beat HSE06 in main-group semiconductors above 1.5 eV (tetrahedral ones mostly within 0.3), copper and silver halides, and wide-gap ionic crystals, though there it stays too narrow. Narrower gaps were too wide, and transition-metal oxides' by up to 3 eV. The DFT code gives the levels and the moments, and our own scripts find the band edges among them.", "caveats": ["Spin–orbit coupling, which is left out, may narrow this gap. In our tests on 186 insulators with lead, pooled over methods from PBE and r²SCAN to hybrids and G₀W₀, it took 0.3 eV off the gap in the median, and up to 1.4.", "The authors of HISS fitted its three parameters partly to the band gaps of a small set of solids, and this crystal may have been among them.", "Two forms have this group. This is the yellow one, and the black perovskite is calculated apart."]}, "notes": ["The DFT code calculated the crystal as relaxed in r²SCAN+rVV10, with no atom moved, in HISS, which has exact exchange only at middle range, on PBE: at most 36%, where two electrons are 0.8 Å apart, and none where they meet or are far apart."], "structure": {"cell": {"a": 10.448, "b": 4.789, "c": 17.746}, "sites": [["Cs", "4c", 0.0836, 0.25, 0.1715], ["Pb", "4c", 0.3396, 0.25, 0.9391], ["I", "4c", 0.1999, 0.25, 0.7862], ["I", "4c", 0.3385, 0.25, 0.5022], ["I", "4c", 0.4669, 0.25, 0.1142]], "relaxed_in": "r²SCAN+rVV10", "starting_structure": "a measured one from the Crystallography Open Database"}, "values": {"band_gap_by_HISS_in_eV": 3.41, "excess_of_the_least_direct_gap_over_the_band_gap_by_HISS_in_eV": 0.06}, "notes_on_the_results": {"notes": ["Band gap (HISS): 3.41 eV, indirect, from a point near k = (0, 0.17, 0) to the zone-boundary point k = (0.5, 0, 0.5). The least direct gap is 3.47 eV, at a point near k = (0.39, 0, 0). Spin–orbit coupling, which is left out, may narrow this gap. In our tests on 186 insulators with lead, pooled over methods from PBE and r²SCAN to hybrids and G₀W₀, it took 0.3 eV off the gap in the median, and up to 1.4. r²SCAN+rVV10's own gap is 2.82 eV, and its least direct gap is 2.87 eV. Here k is in the reciprocal axes of the conventional cell."]}, "run_times": {"this_calculation": ["HISS single point with band energies (20 atoms, 10 k-points, bands at 9 k-points): 4.0 min on 32 vCPUs (AMD EPYC)."]}}